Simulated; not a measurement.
{"formula": "C10H18N8NiO2", "space_group": "P-1", "property": "band gap under pressure", "method": {"name": "r²SCAN+rVV10, from cells of slightly less and more volume with the shape and atoms relaxed, at 0 K", "program": "dft", "known_error": "In our tests of r²SCAN on nine mostly stiff crystals without moments, the gap's dE/d ln V was on average 1.0 eV from the measured one and its dE/dP 7 meV per GPa, though a soft crystal's error per GPa can be many times that."}, "caution": "Some of these results are doubtful; see the notes after them.", "values": {"gap_slope_with_pressure_meV_per_GPa": null, "gap_slope_with_log_volume_eV": null, "least_direct_gap_slope_with_log_volume_eV": null, "hydrostatic_bulk_modulus_GPa": null}, "structure": {"cell": {"a": 6.601, "b": 6.716, "c": 7.728, "alpha": 74.09, "beta": 82, "gamma": 80.77}, "sites": [["Ni", "1a", 0, 0, 0], ["C", "2i", 0.1302, 0.2451, 0.3849], ["C", "2i", 0.2614, 0.4045, 0.405], ["C", "2i", 0.2875, 0.0682, 0.3416], ["C", "2i", 0.3689, 0.9141, 0.8337], ["C", "2i", 0.4484, 0.3885, 0.267], ["O", "2i", 0.1615, 0.3692, 0.92], ["N", "2i", 0.1932, 0.1864, 0.9089], ["N", "2i", 0.2048, 0.8231, 0.9121], ["N", "2i", 0.3697, 0.1213, 0.8311], ["N", "2i", 0.4642, 0.1755, 0.2479], ["H", "2i", 0.0287, 0.189, 0.507], ["H", "2i", 0.0364, 0.3141, 0.2726], ["H", "2i", 0.1795, 0.5626, 0.378], ["H", "2i", 0.2023, 0.6713, 0.9159], ["H", "2i", 0.2334, 0.9878, 0.2549], ["H", "2i", 0.3103, 0.3623, 0.5411], ["H", "2i", 0.3329, 0.9509, 0.4642], ["H", "2i", 0.4268, 0.5016, 0.1369], ["H", "2i", 0.4093, 0.5868, 0.6891]], "relaxed_in": "r²SCAN+rVV10", "starting_structure": "a measured one from the Crystallography Open Database"}, "ground_state": {"method": "r²SCAN+rVV10", "program": "dft", "energy_above_hull_meV_per_atom": 242, "band_gap_eV": 1.54, "magnetic_order": "none"}, "notes_on_the_results": {"notes": ["Under pressure the cell's shape doesn't follow smoothly, so the numbers that follow may be far off, and don't count as results. With 2% less and more volume (steps of 0.02 in ln V), and the shape and atoms relaxed, the pressure changes by +0.24 and −0.26 GPa, which is a bulk modulus of 12.4 GPa. Each 1% of volume changes a by −0.15%, b by 0.20% and c by 0.84%, and the angles too. The r²SCAN+rVV10 gap changes by −5 meV when squeezed and by +7 meV when stretched, so dE/d ln V is 0.31 eV and dE/dP is −24.6 meV per GPa. The least direct gap changes by +6 meV when squeezed and by −4 meV when stretched, so its dE/d ln V is −0.26 eV and its dE/dP is 21.1 meV per GPa.", "The remaining notes are on the crystal's structure and ground state.", "In our tests on crystals of molecules, so narrow a gap in r²SCAN+rVV10 was typically 40 to 50% narrower than HSE06's."]}, "run_times": {"this_property": ["r²SCAN+rVV10 relaxation in a fixed cell, 11 runs (39 atoms, 140 k-points): from 31 s (1 step) to 2.0 min (10 steps) on 16 vCPUs (Intel Xeon), summing to 14 min.", "r²SCAN+rVV10 single point with band energies, 3 runs (39 atoms): from 9 s (36 k-points, bands at 63 k-points) to 21 s (32 k-points, bands at 84 k-points) on 16 vCPUs (Intel Xeon), summing to 42 s.", "Together these used 3.9 vCPU-hours."]}}